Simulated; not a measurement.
{"subject": "Segregation of Th to the coincidence interface of Ir(111) with β-Si3N4(0001)", "series": ["Guests at the coincidence interface of Ir(111) with β-Si3N4(0001), in which the guest changes", "Th at the interfaces of Ir (fcc), in which the other material or the faces that meet changes"], "method": "Plane-wave PAW r²SCAN in our DFT code, at a cutoff of 570 eV, with no spin–orbit coupling, zero-point energy or entropy. The periodic cell has 293 sites and one guest for every 1.60 nm² of the interface, 13.6 Å from its images. Its size is fixed, and its second interface, whose atoms are held, is 10.9 Å away across the Ir. The learned potential PET-MAD proposed forms at the interface from 65 starts. r²SCAN relaxed 7 of those forms, mostly the likeliest to be lowest. The perfect crystal, in a cell of 108 sites, was searched likewise. The starts had the guest both on sites and in holes, and an atom that it replaces goes to the perfect crystal. One of the forms at the interface came instead from our search for this guest's hops. A guest beside a vacancy wasn't tried, and a large one may lie lower there. Nor was it tried on the sites of the Si3N4 or inside that, where it may lie lower. Relaxations ran to 0.015 eV/Å, looser than the program's default, on 2 k-points with a Gaussian smearing of 0.25 eV. Each energy is a single point on 16 k-points, at a smearing of 0.15 eV, with a search for lower electronic states, extrapolated to no smearing. In those the program solves a few k-points and interpolates to the rest, which isn't its default, and the search's trials take a coarser mesh. The other cells' meshes are about as dense. The other methods are such single points on r²SCAN's lowest structures, scaled to their own volume of Ir: PBEsol (480 eV, lengths × 0.9959) and RPBE (480 eV, lengths × 1.011). Neighbours are an element's atoms up to 1.25 times as far as its nearest. A segregation energy is a form's energy less that of the guest's lowest form in the perfect crystal, so a negative one means that the interface binds it. Whether the guest would dissolve or precipitate isn't tested.", "known_errors": "In our tests on 6 cases at interfaces, twice the area moved the lowest segregation energy by 0.04 eV on average (8% of the mean size, and at most 0.11 eV), and the change in the work of separation by 0.07 eV on average (8% of the mean size, and at most 0.18 eV). Harder searches on other potentials found a form over 0.05 eV lower, in the bulk or at the interface, in none of 20 random cases, and on the faces in 4 of 20. None of those tests had a compound wire or SiO2. ", "lab_check": "Too few measurements could be compared to pass or fail our segregation energies at interfaces. Against the only one, a loosely measured enthalpy at Al's interface with Al₂O₃, r²SCAN bound the guest too weakly, by 57% of the measured size.", "clean_interface": {"method": "r²SCAN", "surface_cells_of_wire_and_partner": [25, 3], "angle_between_their_shortest_lattice_vectors_deg": 30.0, "wire_strain_percent": 0, "partner_principal_strains_percent": [3.2, 3.2], "wire_thickness_A": 10.9, "partner_thickness_A": 12.0, "wire_atoms_in_a_full_layer": 25, "wire_atoms_added_at_the_interface": 0, "wires_outer_layers": [{"atoms": 25, "spacing_from_the_partners_first_layer_A": 2.03}], "pairs_across_the_interface": {"Ir-N": {"shortest_A": 2.04, "within_2.54_A": {"pairs_per_nm2": 9.4, "mean_A": 2.15}}, "Ir-Si": {"shortest_A": 2.26, "within_3.02_A": {"pairs_per_nm2": 13.7, "mean_A": 2.55}}}, "work_of_separation_J_m2": 2.36, "work_of_parting_one_layer_within_the_wire_J_m2": 4.24, "found_by": "learned potentials' searches over translations and the number of the wire's atoms, with the lowest forms relaxed in r²SCAN. The orientation and termination were chosen, and the interface was kept sharp."}, "in_the_perfect_crystal": [{"form": "in place of Ir", "r²SCAN": {"site_without_the_guest": {"neighbours": "12 Ir at a mean 2.72 Å", "Voronoi_volume_A3": 14.2}, "guest_to_neighbours_A": {"Ir": [2.81, 2.81, 2.81, 2.81, 2.81, 2.81, 2.81, 2.81, 2.81, 2.81, 2.81, 2.81]}, "guest_Voronoi_volume_A3": 15.7, "largest_move_of_the_host_A": 0.09, "guest_Bader_charge_e": 1.69}}], "at_the_interface": [{"form": "off its site, 0.7 Å from the plane, towards the Si3N4, with one Ir site (the roomiest) left empty 1.9 Å away", "such_places_per_nm2": 0.62, "r²SCAN": {"site_without_the_guest": {"neighbours": "9 Ir at a mean 2.67 Å, 3 N at a mean 3.32 Å and 2 Si at a mean 3.48 Å", "Voronoi_volume_A3": 16.7}, "guest_off_that_site_A": 1.9, "guest_to_neighbours_A": {"N": [2.29, 2.38, 2.48], "Ir": [3.06, 3.09, 3.12, 3.19, 3.44, 3.46], "Si": [3.07, 3.28, 3.28, 3.29, 3.34, 3.58]}, "guest_Voronoi_volume_A3": 18.3, "largest_move_of_the_host_A": 1.07, "guest_Bader_charge_e": 2.33, "segregation_energy_eV": -6.0}}, {"form": "interstitial, 1.5 Å from the plane, towards the Si3N4", "such_places_per_nm2": 0.62, "r²SCAN": {"nearest_site_of_the_clean_cell_A": 2.51, "guest_to_neighbours_A": {"N": [2.38, 2.45, 2.53, 2.64, 2.65, 2.71], "Ir": [2.73, 3.29, 3.4], "Si": [2.99, 3.07, 3.09, 3.11, 3.14, 3.43, 3.61, 3.67]}, "guest_Voronoi_volume_A3": 16.1, "largest_move_of_the_host_A": 0.59, "guest_Bader_charge_e": 2.33, "segregation_energy_eV": -5.63}}, {"form": "in place of Ir, 0.2 Å from the plane", "such_places_per_nm2": 0.62, "r²SCAN": {"site_without_the_guest": {"neighbours": "9 Ir at a mean 2.69 Å and 4 N at a mean 3.49 Å", "Voronoi_volume_A3": 16.5}, "guest_off_that_site_A": 0.85, "guest_to_neighbours_A": {"N": [2.46, 2.63], "Ir": [2.83, 2.85, 2.88, 2.91, 2.95, 3.03, 3.33, 3.36, 3.39], "Si": [3.11, 3.25, 3.36, 3.64, 3.71]}, "guest_Voronoi_volume_A3": 17.9, "largest_move_of_the_host_A": 0.16, "guest_Bader_charge_e": 2.05, "segregation_energy_eV": -4.64}}, {"form": "in place of Ir, 0.2 Å from the plane", "such_places_per_nm2": 0.62, "r²SCAN": {"site_without_the_guest": {"neighbours": "9 Ir at a mean 2.69 Å, 4 N at a mean 3.37 Å and 5 Si at a mean 3.89 Å", "Voronoi_volume_A3": 16.2}, "guest_off_that_site_A": 0.9, "guest_to_neighbours_A": {"N": [2.5, 2.61, 2.73], "Ir": [2.82, 2.85, 2.87, 2.92, 2.96, 3.02, 3.38, 3.43, 3.44], "Si": [3.01, 3.13, 3.18, 3.63, 3.7]}, "guest_Voronoi_volume_A3": 17.1, "largest_move_of_the_host_A": 0.17, "guest_Bader_charge_e": 2.06, "segregation_energy_eV": -4.62}}, {"form": "in place of Ir, 0.3 Å from the plane", "such_places_per_nm2": 0.62, "r²SCAN": {"site_without_the_guest": {"neighbours": "1 N at a mean 2.37 Å and 9 Ir at a mean 2.74 Å", "Voronoi_volume_A3": 15.5}, "guest_off_that_site_A": 0.73, "guest_to_neighbours_A": {"N": [2.39, 2.7], "Ir": [2.78, 2.82, 2.9, 2.91, 2.97, 3.11, 3.3, 3.34, 3.39], "Si": [3.1, 3.19, 3.26, 3.55, 3.78]}, "guest_Voronoi_volume_A3": 17.6, "largest_move_of_the_host_A": 0.35, "guest_Bader_charge_e": 2.05, "segregation_energy_eV": -4.6}}, {"form": "in place of Ir, 0.9 Å from the plane", "such_places_per_nm2": 0.62, "r²SCAN": {"site_without_the_guest": {"neighbours": "1 N at a mean 2.13 Å and 9 Ir at a mean 2.76 Å", "Voronoi_volume_A3": 15.1}, "guest_off_that_site_A": 0.57, "guest_to_neighbours_A": {"N": [2.22], "Ir": [2.83, 2.85, 2.85, 2.92, 2.99, 3.0, 3.24, 3.35, 3.37], "Si": [2.99, 3.33, 3.34]}, "guest_Voronoi_volume_A3": 17.8, "largest_move_of_the_host_A": 0.47, "guest_Bader_charge_e": 2.04, "segregation_energy_eV": -4.1}}], "lowest_form": {"segregation_energy_eV": {"r²SCAN": -6.0, "PBEsol": -5.78, "RPBE": -5.19}, "agreement": "The methods agree on the sign. In r²SCAN, PBEsol and RPBE the interface binds the guest. They span 0.81 eV, or 13% of the largest.", "second_code": "On the same structures and the relaxations' k-points, VASP's r²SCAN differs from our DFT code's by +0.023 eV, or 0.4% of the value."}, "cohesion": {"method": "The cell is parted between its two materials by 13 Å of vacuum, with a dipole correction, and relaxed. The change in the work of separation is the guest's energy on the faces less that in its lowest form at the interface (Rice and Wang's measure), so a positive one strengthens it and a negative one embrittles it. This is ideal brittle parting, with no plasticity, and it matters only as far as the guest gathers there. r²SCAN relaxed 5 of the potential's forms on the faces. The two materials stay joined at the cell's second interface.", "lab_check": "This sort missed its lab check, of the sign of a guest's effect on adhesion. With the guest in the lowest form that counted on either face, r²SCAN (in some cases r²SCAN+rVV10) had the right sign in 12 of 13 cases where it lowers a measured adhesion, and in 6 of 11 where it raises one (3 of 11 before we found values on oxides' faces unsound, and stopped counting them). With the guest kept on the wire's face those were 9 of 13 and 9 of 11. Most of the measurements are loose, and a bare face can be far more reactive than a real one.", "doubts": ["Some of these results are doubtful; see the notes after them."], "with_the_guest_on_the_face_of_the_wire": {"form": "in place of Ir, 0.9 Å beyond the outermost plane of the face of Ir", "r²SCAN": {"site_without_the_guest": {"neighbours": "9 Ir at a mean 2.70 Å"}, "guest_off_that_site_A": 0.88, "guest_to_neighbours_A": {"Ir": [2.93, 2.93, 2.93, 2.93, 2.93, 2.94, 3.37, 3.38, 3.39]}, "largest_move_of_the_host_A": 0.09, "guest_Bader_charge_e": 1.88, "change_in_work_function_eV": -0.58, "segregation_energy_eV": -4.6}, "change_in_work_of_separation_eV_per_guest": {"r²SCAN": 1.4, "PBEsol": 1.38, "RPBE": 1.21}, "at_this_coverage": {"r²SCAN": {"J_m2": 0.14, "percent_of_the_clean_work": 5.9}}, "agreement": "The methods agree on the sign. In r²SCAN, PBEsol and RPBE it raises the work of separation of the interface. They span 0.19 eV, or 14% of the largest."}, "with_the_guest_on_the_face_of_the_other_material": {"form": "added, 0.6 Å beyond the outermost plane of the face of Si3N4", "r²SCAN": {"guest_to_neighbours_A": {"N": [2.26, 2.29, 2.46], "Si": [2.81, 3.05, 3.14, 3.36]}, "largest_move_of_the_host_A": 1.38, "guest_Bader_charge_e": 2.36, "change_in_work_function_eV": -0.87, "segregation_energy_eV": -4.45}, "change_in_work_of_separation_eV_per_guest": {"r²SCAN": 1.55, "PBEsol": 1.35, "RPBE": 1.26}, "at_this_coverage": {"r²SCAN": {"J_m2": 0.16, "percent_of_the_clean_work": 6.6}}, "agreement": "The methods agree on the sign. In r²SCAN, PBEsol and RPBE it raises the work of this parting, which isn't the easiest. They span 0.29 eV, or 19% of the largest."}, "notes_on_the_results": {"doubts": ["So its faces are metastable, and the value of a guest that disturbs them is unsure by up to about 0.8 eV.", "The bare Si3N4 is rough and soft. "]}}, "structure": {"about": "The lowest form at the interface, relaxed in r²SCAN, in Å, from the guest outwards. The interface is normal to z.", "cell": [[13.593, 0.0, 0.0], [-6.797, 11.772, 0.0], [-0.662, -0.207, 22.904]], "atoms": "Th 0.00 0.00 0.00; N 0.52 -2.23 0.17; N 1.81 1.55 -0.04; N -2.17 1.15 0.35; N -1.97 -1.31 1.67; N -0.15 2.49 1.59; Ir 2.60 0.19 -1.61; Si -1.35 2.74 0.27; N 2.38 -1.02 1.66; Ir -1.42 -2.04 -1.83; Ir 1.29 -2.23 -1.75; Ir -2.69 0.35 -1.68; Si -2.78 0.32 1.71; Si 1.35 -2.52 1.61; Si 1.68 2.41 1.48; Si -2.43 -2.29 0.26; Ir 1.42 2.54 -1.83; Ir -1.22 2.56 -1.98; Si 3.45 -0.90 0.28; N 0.35 -2.39 3.06; N 2.13 1.49 2.97; N -2.15 1.11 3.13; Si -1.42 -2.24 3.08; Si -1.10 2.55 3.08; Si 2.90 -0.11 3.06; Ir 0.01 -1.33 -4.01; Ir -1.35 0.97 -4.03; Ir 1.33 1.01 -4.04; N -2.42 -4.08 0.28; N -4.49 0.10 1.60; N 2.39 -3.92 1.56; N -2.37 4.24 0.30; Ir -0.01 -4.54 -1.77; N -4.23 -2.39 0.43; Ir 2.68 -1.34 -3.87; N 2.41 4.00 1.50; Ir -4.15 -2.06 -1.75; Ir 4.06 -2.28 -1.73; Ir -2.72 -1.31 -3.94; N 5.00 0.03 0.27; N 4.44 -2.40 0.46; N -1.87 -1.39 4.54; N -0.08 2.50 4.49; Ir 4.14 2.54 -1.77; Ir -4.08 2.60 -1.84; N 2.39 -0.97 4.51; Ir 0.16 4.90 -1.73; N 0.13 5.20 0.35; Si -2.63 0.23 4.55; Ir 0.07 3.39 -4.02; Si 1.36 -2.42 4.50; Si 1.69 2.34 4.46; Si -1.05 -5.22 0.27; N -2.18 -3.86 3.05; N -0.10 -5.14 1.73; N -2.14 4.00 3.03; Ir -2.68 -4.46 -1.85; N -4.39 2.88 1.72; Si -4.08 3.75 0.25; Si -5.06 -1.54 1.72; N 4.67 0.03 3.05; Ir 2.71 -4.53 -1.87; Si 5.31 1.78 0.24; Ir 1.35 -3.70 -4.00; Ir -1.35 -3.69 -4.02; N 4.77 2.53 1.71; Ir 5.39 0.17 -1.87; Si 1.27 5.34 1.61; Si 4.10 -3.62 1.69; Ir -5.45 0.22 -1.85; Ir 4.05 0.99 -4.00; Ir -4.08 0.99 -4.00; Ir -2.64 4.84 -1.81; Ir 2.73 3.35 -4.02; Ir -2.72 3.33 -4.06; Ir 2.75 4.91 -1.87; Si -5.52 1.56 1.60; Si -4.25 -4.18 0.23; Si 1.60 -5.52 1.60; Si -1.45 5.84 0.22; N -4.59 -2.42 3.14; Si 4.19 4.18 1.59; Si 5.98 -1.50 0.25; N 0.33 5.36 3.11; Si -1.11 -5.28 3.12; Si -3.91 3.80 3.09; N 4.64 -2.80 3.15; N -4.39 0.05 4.53; Ir 1.36 -0.56 -6.20; Ir -1.37 -0.58 -6.21; N 2.40 -3.86 4.51; N -2.09 1.07 5.97; Si 5.37 1.67 3.10; N 0.39 -2.42 5.95; N 2.41 3.96 4.48; Si -3.94 -4.07 3.11; N 2.19 1.47 5.91; Ir -0.02 1.79 -6.23; Si -1.05 2.52 5.94; Si -1.38 -2.27 5.99; Si -1.41 5.63 3.09; Si 2.93 -0.15 5.97; Si 5.72 -1.41 3.14; N -6.56 1.80 0.27; Ir 4.05 -3.71 -4.02; Ir -4.09 -3.69 -4.00; Ir 0.00 -2.92 -6.21; Ir 5.41 -1.38 -4.01; Ir -5.43 -1.35 -4.00; N -4.41 2.93 4.52; N -0.09 -5.31 4.54; Ir 2.70 1.81 -6.22; Si -5.11 -1.57 4.57; Ir -2.74 1.79 -6.24; Ir 1.36 5.72 -4.00; Ir -1.36 5.71 -4.01; N 4.90 2.53 4.55; Si 1.36 5.39 4.51; N 6.81 -1.53 1.75; Si 4.17 -3.68 4.56; N -4.99 5.19 0.30; Si -5.44 1.49 4.52; Si 1.68 -5.49 4.51; N 4.91 -5.16 1.70; Ir 5.45 -4.55 -1.78; N -6.47 1.51 3.09; Ir 6.79 -2.16 -1.78; Ir 2.69 -2.90 -6.22; Ir -2.74 -2.90 -6.21; Ir -6.72 2.53 -1.72; Ir 4.04 -0.56 -6.20; Si 4.18 4.15 4.51; N -2.10 3.96 5.92; N -2.10 -3.89 6.00; Ir -4.10 -0.57 -6.23; Ir -5.44 3.37 -3.97; Ir -5.41 4.99 -1.73; Ir -1.38 4.15 -6.19; N 4.69 0.04 5.99; Ir 1.35 4.15 -6.26; N -4.66 5.41 3.07; N -0.04 2.51 7.36; N -1.85 -1.41 7.44; Si -2.59 0.20 7.40; N 2.44 -1.02 7.40; Si 1.40 -2.45 7.39; Si 1.72 2.31 7.38; N -4.61 -2.46 5.98; Ir -6.81 1.00 -3.99; Si -3.87 3.78 5.95; Ir -4.08 5.69 -3.98; N 0.39 5.41 5.96; Si -1.06 -5.32 6.00; N 4.71 -2.84 6.00; Si -3.87 -4.07 5.99; Si 5.41 1.66 5.99; N 6.72 -1.41 4.57; Ir 1.32 -5.29 -6.20; Si -1.38 5.58 5.96; Ir -1.38 -5.29 -6.22; Ir -0.02 0.22 -8.41; Si 5.74 -1.39 6.02; Ir 5.43 1.79 -6.20; Ir -5.45 1.78 -6.23; Ir 4.08 4.15 -6.24; N 4.91 -5.30 4.54; Ir -4.11 4.15 -6.22; N -4.36 0.03 7.44; Ir 6.79 -3.72 -4.01; N 2.45 -3.88 7.44; Ir 5.39 -2.93 -6.23; N 2.45 3.95 7.41; Ir -1.38 -2.13 -8.40; Ir -2.73 0.19 -8.39; Ir 2.66 0.23 -8.42; N -6.42 1.50 5.97; Ir 1.30 -2.14 -8.57; Ir 1.34 2.61 -8.46; Ir -1.39 2.64 -8.46; N -4.36 2.91 7.38; N -2.03 1.09 8.77; Ir 4.06 -5.28 -6.22; Si -5.08 -1.60 7.42; N -0.06 -5.34 7.43; N 0.37 -2.54 8.81; N 2.17 1.38 8.82; Ir 6.77 -0.57 -6.20; Si -1.06 2.53 8.79; Si 1.42 5.39 7.38; N -4.62 5.40 5.94; N 4.92 2.52 7.43; Si -5.41 1.49 7.41; Si -1.37 -2.29 8.92; Si 4.23 -3.71 7.44; Si 1.72 -5.51 7.39; Si 2.96 -0.22 8.92; Ir 8.18 -4.49 -1.77; Ir -0.03 -4.48 -8.39; Ir 4.00 -2.13 -8.42; Ir -8.14 3.35 -3.94; Ir -8.21 4.87 -1.71; Ir 4.06 2.61 -8.43; Ir -4.09 -2.15 -8.55; Ir -4.09 2.55 -8.44; Ir -6.82 5.70 -3.95; Ir -0.08 4.91 -8.45; N -2.06 3.94 8.77; Ir 2.66 -4.49 -8.36; Ir -2.74 -4.47 -8.39; Ir 5.40 0.23 -8.38; N -8.64 5.02 0.31; N -2.07 -3.90 9.02; Ir -5.46 0.19 -8.43; Ir -6.82 4.13 -6.17; Ir 2.71 4.97 -8.39; N 6.76 -1.39 7.43; Ir -2.71 4.91 -8.46; N 4.73 0.03 9.00; N -4.46 -2.46 8.82; Si -3.79 3.79 8.80; N 0.40 5.40 8.77; N 4.94 -5.33 7.39; N 8.99 -4.94 1.73; Si -1.02 -5.30 8.91; Si -1.34 5.52 8.80; N 2.38 -1.24 10.16; N 4.85 -2.87 8.87; Si -3.81 -4.10 8.91; N -0.12 2.58 10.21; Si -2.52 0.32 10.23; Si 1.56 2.21 10.21; N -1.91 -1.34 10.30; Si 5.40 1.69 8.93; Ir 6.79 -5.27 -6.22; Si 1.44 -2.65 10.18; Ir 8.13 -2.90 -6.21; Ir -1.38 1.06 -10.52; N -8.92 5.03 3.08; Si 5.83 -1.38 8.94; Ir 1.34 1.05 -10.63; Ir -0.11 -1.27 -10.74; Ir 5.38 -4.49 -8.45; Ir 6.76 -2.16 -8.42; N -6.42 1.58 8.85; N -4.33 0.23 10.18; Ir 2.70 -1.23 -10.67; N 2.29 3.86 10.17; Ir -6.81 2.59 -8.40; Ir -5.49 4.93 -8.40; N -4.56 5.35 8.77; Ir -2.75 -1.49 -10.81; N 2.64 -4.01 10.19; Ir -0.04 3.36 -10.76; Ir -1.41 -3.70 -10.56; Ir 4.06 1.02 -10.55; N 9.19 -4.93 4.55; Si -4.90 -1.49 10.19; Ir -4.10 0.90 -10.62; N -4.20 2.95 10.21; Ir 1.17 -3.63 -10.83; Ir 2.76 3.46 -10.63; N 4.81 2.70 10.17; N 0.06 -5.32 10.30; Ir -2.79 3.36 -10.76; Si 1.30 5.38 10.23; Si -5.39 1.71 10.24; Ir -9.50 5.72 -4.00; N -8.89 5.00 5.95; Si 4.44 -3.83 10.25; Si 1.81 -5.62 10.24; Ir 3.91 -3.67 -10.61; Ir 5.36 -1.32 -10.54; Ir 1.26 5.73 -10.52; Ir -4.16 -3.78 -10.73; Ir -5.61 -1.37 -10.67; Ir -1.41 5.74 -10.76; Ir -5.49 3.32 -10.61; N 7.00 -1.38 10.18; Ir 9.51 -5.25 -6.19; Ir 8.14 -4.47 -8.41; N 4.93 -5.47 10.22; Ir -6.86 0.98 -10.54; Ir -4.11 5.68 -10.50; Si -9.37 4.14 7.39; Ir -8.18 4.97 -8.56; N 9.24 -4.93 7.44; Ir 6.70 -3.68 -10.61; N -8.91 5.09 8.80; Ir -8.12 3.28 -10.67; Ir -6.76 5.73 -10.75; Si -9.53 4.22 10.18; N 9.23 -5.03 10.30; Ir -9.44 5.81 -10.81"}, "run_times": ["relaxations with the learned potential PET-MAD, which propose the guest's sites, 3 runs (108 to 293 atoms): 124 to 829 s each on 16 vCPUs (AMD EPYC, Intel Xeon).", "r²SCAN relaxation in our DFT code, 4 runs (108 to 109 atoms): 135 to 520 s each on 8 vCPUs (AMD EPYC).", "r²SCAN single point, with a search for lower electronic states, in our DFT code, 2 runs (108 atoms): 302 to 308 s each on 16 vCPUs (AMD EPYC).", "PBEsol stresses of the perfect crystal, for its lattice, in our DFT code (1 atoms): 5 s on 16 vCPUs (AMD EPYC).", "PBEsol single point, with a search for lower electronic states, in our DFT code (108 atoms): 203 s on 16 vCPUs (Intel Xeon).", "PBEsol single point, with a search for lower electronic states, in our DFT code, 3 runs (108 to 293 atoms): 21 to 77 s each on one H200.", "RPBE stresses of the perfect crystal, for its lattice, in our DFT code (1 atoms): 5 s on 16 vCPUs (AMD EPYC).", "RPBE single point, with a search for lower electronic states, in our DFT code (108 atoms): 198 s on 16 vCPUs (AMD EPYC).", "RPBE single point, with a search for lower electronic states, in our DFT code, 3 runs (108 to 293 atoms): 22 to 73 s each on one H200.", "r²SCAN relaxation in our DFT code, 7 runs (293 to 294 atoms): 17 to 41 s each on one H200.", "r²SCAN relaxation in our DFT code, 8 runs (293 to 294 atoms): 498 to 798 s each on 16 vCPUs (AMD EPYC, Intel Xeon).", "r²SCAN single point, with a search for lower electronic states, in our DFT code, 7 runs (293 to 294 atoms): 99 to 166 s each on one H200.", "r²SCAN relaxation in our DFT code, 6 runs (293 to 294 atoms): 18 to 41 s each on one H100.", "r²SCAN single point, with a search for lower electronic states, in our DFT code, 3 runs (293 to 294 atoms): 106 to 201 s each on one H100.", "PBEsol single point, with a search for lower electronic states, in our DFT code, 3 runs (293 to 294 atoms): 55 to 89 s each on one H100.", "RPBE single point, with a search for lower electronic states, in our DFT code, 3 runs (293 to 294 atoms): 60 to 101 s each on one H100.", "r²SCAN single point, with a search for lower electronic states, in our DFT code, in which at least one calculation stopped for want of memory: 236 s on 60 vCPUs (AMD EPYC)."]}